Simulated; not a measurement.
{"formula": "Cs2TaI2Br4", "space_group": "I4/mmm", "property": "orbital make-up of the electronic states", "method": {"name": "r²SCAN+rVV10, with Löwdin's projections of the states", "program": "our DFT code", "known_error": "In our tests on 61 crystals, our DFT code and VASP agreed within 0.05 eV on a centre and 1 point on a share nine times in ten, but another choice of orbitals often changes a share by 10 to 60% of itself, and typically moves a centre by 0.1 eV, or by 0.3 for an early metal's d and 0.7 for a metal's p."}, "notes": ["Our DFT code projects the states on free atoms' orbitals, made orthogonal by Löwdin's method, and our own script averages over energy, so counts and shares are approximate.", "A shell's centre is the mean energy of the middle 80% of its filled states, over all its element's atoms, and its marks are the means around their 10% and 90% points. Its count includes its share of the bonds, so a formally empty shell has one too.", "Energies are from the valence-band top, and states are counted down to −17 eV. A shell may have gaps between its marks, so its centre is a mean and needn't be a level. Weight in a distant band can pull a mark far out, and the centre too.", "The shares of the highest filled and the lowest empty state are means over any states that are degenerate with them. Those within 0.3 eV can differ, since a flatter band nearby can outweigh that state.", "The rest of the states lies in shells that aren't named, such as most elements' outer s, or in no orbital, as between the atoms. Most metals' empty p shells aren't projected on, so their neighbours' counts and shares take in part of that weight.", "The empty d shell of Cs isn't projected on, so the other atoms' shares take in part of that weight.", "These states are calculated without spin–orbit coupling, which would split Br 4p, Cs 5p, I 5p and Ta 5d.", "The remaining notes are on the crystal's structure and ground state.", "Without a U, the gap in r²SCAN+rVV10 of a compound with moments on an open d shell can be several times too narrow.", "The magnetic orders were compared without spin–orbit coupling, which is strong on Ta, and can change which is lowest.", "r²SCAN+rVV10 can choose the wrong magnetic order, or give one to a crystal that really has none."], "caution": "The crystal's structure or ground state is in some doubt; see the notes after the results.", "values": {"filled_shells": {"Cs 5p": {"electrons_per_atom": 6.0, "centre_eV": -8.95, "lower_mark_eV": -9.0, "upper_mark_eV": -8.9}, "Ta 5d": {"electrons_per_atom": 3.5, "centre_eV": null, "lower_mark_eV": null, "upper_mark_eV": -0.3}, "I 5p": {"electrons_per_atom": 5.4, "centre_eV": -3.01, "lower_mark_eV": -4.7, "upper_mark_eV": -2.2}, "Br 4p": {"electrons_per_atom": 5.4, "centre_eV": -3.93, "lower_mark_eV": -5.3, "upper_mark_eV": -2.5}}, "shares_within_0.3_eV_of_the_valence_band_top_percent": {"Ta 5d": 67, "I 5p": 15, "Br 4p": 15, "the rest": 3}, "shares_within_0.3_eV_of_the_conduction_band_bottom_percent": {"Ta 5d": 74, "Br 4p": 15, "I 5p": 6, "the rest": 5}, "shares_of_the_highest_filled_state_percent": {"Ta 5d": 65, "I 5p": 19, "Br 4p": 16, "the rest": 1}, "shares_of_the_lowest_empty_state_percent": {"Ta 5d": 76, "Br 4p": 12, "I 5p": 7, "the rest": 4}, "other_spins_edge_below_the_valence_band_top_eV": 1.83, "other_spins_edge_above_the_conduction_band_bottom_eV": 0.4, "top_and_bottom_have_opposite_spins": false}, "structure": {"cell": {"a": 7.782, "c": 10.993}, "sites": [["Cs", "4d", 0, 0.5, 0.25], ["Ta", "2a", 0, 0, 0], ["I", "4e", 0, 0, 0.2557], ["Br", "8h", 0.2331, 0.2331, 0]], "relaxed_in": "r²SCAN+rVV10", "starting_structure": "a calculated one from the Alexandria database"}, "ground_state": {"method": "r²SCAN+rVV10", "program": "our DFT code", "energy_above_hull_meV_per_atom": 3, "magnetic_order": "ferromagnetic", "kind_of_order_is_decided_in_this_method": false}, "notes_on_the_results": {"notes": ["Part of Ta 5d lies far down, among the s bands, which pull its lower mark down to −9.5 eV, and can pull its centre too, which comes out at −4.05 eV, so neither is given as a value.", "The highest energy at which Cs 5p holds most of the states is −8.83 eV, and the next band begins 2.40 eV above that.", "The remaining notes are on the crystal's structure and ground state.", "The magnetic order is undecided, since the lowest states are too close to rank with confidence. The spins lie 7.8 Å or more apart and hardly couple, so they would be paramagnetic at all but the lowest temperatures.", "A distortion to a lower symmetry strains the crystal by up to 0.2% and shifts atoms by up to 0.02 Å, which is averaged out in the structure that is given."]}, "run_times": {"this_property": ["Our DFT code, r²SCAN+rVV10 single point with density of states (9 atoms, 5×5×5 k-mesh, 9×9×9 k-mesh for the density of states, spin-polarised): 48 s on 16 vCPUs (Intel Xeon)."]}}